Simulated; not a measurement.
{"step": "Al(C2H5)3* → Al(C2H5)2* + C2H5*", "covered_by": "F*, 21 in the cell, or 15.1 a nm²", "face": "Al₃Ta(110)", "about": "Part of a network of reactions for the thermal atomic layer deposition of Al3Ta on itself. The slab was cut from the crystal at rev-vdW-DF2's lattice (a = 3.846, c = 8.550 Å), and is 8.1 Å thick, with its lowest 57% of atoms held and Al outermost. In rev-vdW-DF2 it had the lowest surface energy of 23 endings of 9 low-index faces that aren't polar, each in its smallest cell, at chemical potentials midway between those of the film's equilibria with its two neighbouring solids. In rev-vdW-DF2's tests of this slab with Cl, CO and an adatom, a finer k-mesh than the energies' moved an energy of adsorption by up to 0.01 eV (0.7%), a wider cell (where the site was the same) by 0.01 eV (0.6%), and more held layers by 0.04 eV (2.3%), where the percentages are of those energies' mean size.", "method": "Plane-wave PAW DFT in our DFT code. rev-vdW-DF2 made the structures and vibrations, from starts that learned potentials proposed, and r²SCAN+rVV10, optB88-vdW and RPBE are single points on those structures. optB88-vdW is close kin to rev-vdW-DF2, so their agreement shows little. RPBE has no dispersion, so it binds large fragments too weakly, to the slab and to each other. A star marks what is adsorbed. Energies are electronic, with no zero-point energy unless they say so. PET-MAD ran with D3 dispersion. The slab is Al66Ta18, with its lowest 48 atoms held, in a cell of 1.40 nm² by 27.5 Å, with a dipole correction. Its k-mesh is 2×2 shifted for structures and 3×3 for energies, which are extrapolated from a Gaussian smearing of 0.2 eV. Each energy had a search for lower electronic states. rev-vdW-DF2's also tested for a magnet, and the other methods have spin only where it found one. In a bond or a structure the slab's atoms are marked (s) and the layer's (l), and z is from the slab's highest atom under the layer alone. Atoms count as bonded within 1.22 times the sum of their covalent radii plus 0.1 Å, and hollows of different stacking aren't told apart. Wavenumbers are with the slab held still, so by the reduced mass the stretch of a bond to one of its atoms is too low, by up to about half where that atom is much the lighter. The layer is held still too, so the stretch of a heavy atom's bond to one of its light atoms can be several times too low. The layer's copies are spectators, and whatever the equation names is added to them. Every structure has that same count, which stay whole on the slab but are arranged anew, and its energy is taken against the layer alone, as its own search arranged it, which needn't be the lowest way. What is added can squeeze the spectators into the rest of a small cell, which can cost more than on a wide face at this coverage. Only a metal atom that is added, bare or in a complex, may bond to spectators, and not if one of its ligands is their like. Any other bond to one counts as another species, and so as another step. Whether such a layer would form, or last at a process's temperature, isn't tested here. Each reactant and product is at its lowest found, in a cell of its own with the whole layer. But Al(C2H5)3* was sought by landing the free molecule, so a lower form may lie behind a barrier. A path may pass through such a form, and the values still count from the given one.", "the_layer_alone_in_rev-vdW-DF2": {"copies_by_their_bonds": {"F to 2 Al": 15, "F to 1 Al and 1 Ta": 3, "F to 1 Al": 2, "F to 2 Al and 1 Ta": 1}, "copies_under_a_slab_atom": 1, "it_rebuilds_the_face": "It moves atoms of the slab by up to about 1.6 Å."}, "search": "The learned potential PET-MAD began 18 scans and 40 guesses with the bonds half made, tried tops in 64 further arrangements of the spectators, and refined the lowest. DFT tried 2 of its lowest paths, and a lower one may exist. Moves between sites, of the spectators too, are taken to be faster than the step.", "known_errors": ["Against 15 barriers of small molecules on Ru, Rh, Ir and NiAl, derived from measurements (three are those of functionals that match molecular beams, one of them RPBE), the mean absolute error was 0.41 eV (46% of the mean size) in rev-vdW-DF2, 0.50 (55%) in r²SCAN+rVV10, 0.35 (39%) in optB88-vdW and 0.16 (18%) in RPBE. On average rev-vdW-DF2 put the 7 from the gas 0.56 eV (77%) too low, the 5 splittings on the surface 0.29 eV (31%) too low and the 3 recombinations 0.28 eV (22%) too high. In rev-vdW-DF2, 29 differences between them of over 0.2 eV (0.87 on average) were 58% off, and 86% had the right sign. So rev-vdW-DF2 missed our pass mark (0.2 eV and 25%, with differences under 50% off and 85% right in sign). RPBE met it. Trends between faces are barely tested. No measured case had a halogen, a precursor or a large ligand, or was on Mo or a silicide.", "In all 26 whole reactions that were checked against tabulated enthalpies (of metal halides, carbonyls and RuO₄), all four methods put the way from the gaseous precursor to the film too far uphill, by a mean 1.6 to 1.9 eV a molecule (47% to 57% of the mean size). Their spread doesn't show this error, and how it's shared among the steps is unknown.", "That check is of clean faces. Among spectators only two values were checked, water's binding among O on Ru and CO's barrier to burning among O on Rh (with 0.44 of a layer, against the measured 0.5), and the mean absolute error was 0.18 eV (20% of the mean size) in rev-vdW-DF2, 0.33 (37%) in r²SCAN+rVV10, 0.18 (21%) in optB88-vdW and 0.27 (30%) in RPBE. These are too few for a pass.", "A lower arrangement may exist. A fragment that is no step's reactant has seldom had such a start.", "Of 161 random states and tops on covered faces, a search twice as long from another seed found one lower by over 0.1 eV for 29 (18%), by 1.12 eV at most, and only a higher one for 25. It found one for 1 of the 2 that had none.", "In 14 random cases with no spin in the narrower cells, VASP's r²SCAN+rVV10 gave the saddles' heights over their two ends within 0.008 eV of this program's on average (1.0% of their mean size), and 0.04 eV at worst."], "outcome": "On the lowest proposed path DFT couldn't converge this step's saddle, so the barrier is only an estimate, which may be too high or too low. The top is no stationary point: DFT relaxed it with its reacting coordinates held where PET-MAD's path was highest, and with springs on any other bond within the adsorbate that was about to part. ", "top_above_the_reactants_eV": {"clean": {"rev-vdW-DF2": 0.07, "r²SCAN+rVV10": 0.13, "optB88-vdW": 0.05, "RPBE": -0.05}}, "top_above_the_free_molecule_eV": {"clean": {"rev-vdW-DF2": -1.34, "r²SCAN+rVV10": -1.48, "optB88-vdW": -1.34, "RPBE": -0.1}}, "in_rev-vdW-DF2": {"apart": {"Al(C2H5)3*": "no bond to the slab; Al to a spectator's F"}, "at_the_top": {"bonds_to_the_slab_Å": {"Al1–Al(s)": [3.14], "C9–Al(s)": [1.96]}, "own_bonds_Å": {"Al1–C2": 1.95, "C2–C5": 1.54, "C9–C12": 1.54, "Al1–C16": 1.95, "C16–C19": 1.54}, "bader_charge_e": 0.22, "bader_charges_e": {"Al1": 2.28, "C2": -0.7, "C5": 0.04, "C9": -0.65, "C12": 0.03, "C16": -0.71, "C19": 0.04}, "work_function_eV": {"the_layer_alone": 5.25, "with_it": 4.04}, "to_the_nearest_spectators_Å": ["Al1–F(l) 1.78", "H17–F(l) 2.50", "H18–F(l) 2.64"], "structure_Å": "Al1 0.00 0.00 2.78; C2 -1.43 -0.85 3.80; H3 -1.06 -0.91 4.84; H4 -1.47 -1.90 3.46; C5 -2.84 -0.24 3.77; H6 -3.25 -0.22 2.75; H7 -2.84 0.80 4.15; H8 -3.53 -0.82 4.40; C9 -0.79 2.99 2.85; H10 -1.72 3.47 3.21; H11 -0.70 2.12 3.55; C12 0.40 3.93 3.07; H13 0.30 4.85 2.46; H14 0.50 4.25 4.12; H15 1.36 3.47 2.77; C16 1.89 0.31 3.16; H17 2.29 1.03 2.43; H18 2.43 -0.63 2.96; C19 2.16 0.77 4.60; H20 3.24 0.89 4.78; H21 1.69 1.74 4.82; H22 1.79 0.04 5.34; Al(s) -1.05 2.37 1.01; F(l) -0.49 0.63 1.18; F(l) 3.11 2.33 0.46; F(l) 3.34 -1.29 0.57"}}, "notes": ["Al(C2H5)3* is bound differently on the clean face (Al to 2 Al and 1 Ta; C to 1 Al (×2)), so the two faces' values are of unlike states.", "On the clean face, the Al–C distance is already 2.75 Å in the minimum before the saddle, which is past what counts as a bond. ", "The two faces' tops are bound in unlike ways, so their difference includes a change of path.", "Where a top lies below the reactants or the products, the barrier is only the rise to the higher of those."], "doubts": ["The barrier to getting through the layer from the gas has no estimate here, and may be what limits this step.", "Some of these results are doubtful; see the notes after them."], "notes_on_the_results": {"doubts": ["Al(C2H5)3*, with the layer, moves an atom of the slab by about 1.6 Å, so it doesn't simply lie on the face as that was cut.", "In rev-vdW-DF2 1 of 5 starts of Al(C2H5)3* on the clean face didn't stay as they were. The lowest of those became Al(C2H5)2* + C2H5*, 0.01 eV above the given state, which may be short-lived.", "On PET-MAD 37 of 112 starts of Al(C2H5)3* on the clean face broke up, so it may split as it lands. Its state is only the lowest that stayed whole.", "The top, with the layer, moves an atom of the slab by about 2.1 Å, so it doesn't simply lie on the face as that was cut."]}, "run_times": ["a search for a fragment's layers with the learned potential PET-MAD (114 atoms): 6,255 s on 16 vCPUs (AMD EPYC).", "anneals by molecular dynamics, and relaxations with a learned potential, and not DFT (105 atoms): 99 s on one shared H100.", "relaxations with a learned potential, and not DFT (105 atoms): 2 s on one shared H100.", "rev-vdW-DF2 relaxation of a slab in our DFT code, 5 runs (105 atoms): 83 to 248 s each on 16 vCPUs (AMD EPYC, Intel Xeon).", "rev-vdW-DF2 single point on a slab in our DFT code, with a search for lower electronic states, 6 runs (105 to 127 atoms): 49 to 1,133 s each on 16 vCPUs (AMD EPYC, Intel Xeon).", "a search for a fragment's poses with the learned potential PET-MAD (106 atoms): 1,658 s on 16 vCPUs (AMD EPYC).", "a search for a step's saddles with the learned potential PET-MAD, 2 runs (106 to 127 atoms): 912 to 3,347 s each on 16 vCPUs (AMD EPYC).", "a search for a fragment's poses among spectators with the learned potential PET-MAD (127 atoms): 1,882 s on 16 vCPUs (AMD EPYC).", "rev-vdW-DF2 search for a saddle and its ends in our DFT code, with the learned potential PET-MAD choosing the steps (127 atoms): 2,111 s on 16 vCPUs (Intel Xeon).", "r²SCAN+rVV10 single point on a slab in our DFT code, with a search for lower electronic states, 3 runs (105 to 127 atoms): 141 to 382 s each on 16 vCPUs (AMD EPYC, Intel Xeon).", "optB88-vdW single point on a slab in our DFT code, with a search for lower electronic states, 3 runs (105 to 127 atoms): 92 to 170 s each on 16 vCPUs (Intel Xeon).", "RPBE single point on a slab in our DFT code, with a search for lower electronic states, 3 runs (105 to 127 atoms): 56 to 156 s each on 16 vCPUs (Intel Xeon).", "rev-vdW-DF2 force constants of an adsorbate by finite differences in our DFT code, 4 runs (127 atoms): 896 to 2,301 s each on 16 vCPUs (Intel Xeon)."]}